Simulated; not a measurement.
{"formula": "Co2RhSi2", "space_group": "P4/mbm", "property": "magnetic ground state among collinear orders", "method": {"name": "r²SCAN", "program": "dft", "known_error": "On metals of V to Ni other than oxides and halides in our tests, it told rightly whether a magnet has a net moment or is an antiferromagnet in 82 of 96, made strong magnets' net moments 14% too large on average, and gave moments to 13 of 22 that have no magnetic order. Its competing phases and elements may have used any of our builds. Put on one zero, their energies agreed within 0.13 meV per atom in nine of ten, but about one magnetic run in fifty ended in another state."}, "notes": ["The moments are spins alone, and a site's is that within a sphere whose radius is about 0.4 of its atom's shortest bond.", "r²SCAN puts the magnetic metals Cr, Fe and Co too low in energy beside many of their compounds, so one that has been made can seem unstable, most of all where that element is among its competing phases.", "Plain r²SCAN's moments in the antiferromagnetic metals that we tested were about right where the measured ones are large, but 1 to 2 μB too high where those are about 2 μB or less. Plain r²SCAN also gives moments, small or large, to many metals that have no magnetic order."], "caution": "Some of these results are doubtful; see the notes after them.", "structure": {"cell": {"a": 6.536, "c": 2.656}, "sites": [["Co", "4g", 0.1442, 0.6442, 0], ["Rh", "2b", 0, 0, 0.5], ["Si", "4h", 0.3501, 0.8501, 0.5]], "relaxed_in": "r²SCAN", "starting_structure": "a calculated one from the Alexandria database"}, "values": {"magnetic_order": "antiferromagnetic", "kind_of_order_is_decided_in_this_method": true, "net_moment_μB_per_formula_unit": 0.0, "site_moments_μB": {"Co": [0.57, -0.57]}, "list_of_orders": [{"order": "the ground state's order (spins opposed in none of the Co–Co pairs at 2.66 Å and all at 3.55 Å)", "energy_meV_per_magnetic_atom": -10.9}, {"order": "spins opposed in 1/3 of the Co–Co pairs at 2.66 Å, half at 3.55 Å and all of the Co–Rh pairs at 4.51 Å", "energy_meV_per_magnetic_atom": -9.9}, {"order": "spins opposed in 1/6 of the Co–Co pairs at 2.66 Å and half at 3.55 Å (0.1 μB on Rh)", "energy_meV_per_magnetic_atom": -4.8}, {"order": "parallel spins (0.2 μB on Rh)", "energy_meV_per_magnetic_atom": 0}]}, "ground_state": {"method": "r²SCAN", "program": "dft", "energy_above_hull_meV_per_atom": 129}, "notes_on_the_results": {"notes": ["By their coarse meshes of k-points, the list's energies can be several meV off.", "Spins are parallel out to 2.66 Å, and opposed in all of the Co–Co pairs at 3.55 Å and in none at 3.76 Å. The spins form (100) layers 1.4 to 1.9 Å apart, two up and two down.", "This is the lowest state found from 23 collinear starts. The list's distances and energies, per Co, are from rougher runs with fewer k-points, on the structure relaxed from parallel spins. With the full k-points, and relaxed only where that promised a gain, this state lies 12.1 meV per Co below parallel spins. Relaxing this order promised next to no gain, so its structure is the one to which the parallel start relaxed. The list leaves out further states, from −3.1 up."]}}